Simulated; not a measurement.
{"material": "amorphous SiO₂/largely crystalline HfO₂ with an oxide layer of 50% La and 50% Zr", "family": "dipole layers between amorphous silica and largely crystalline hafnia", "design": {"dopant": "Zr", "codopant": "La", "share": 50}, "added_cations_1e14_per_cm2": {"La": 3.63, "Zr": 3.63}, "method": "Learned potentials made this structure. NEP89 quenched the two films, and PET-MAD relaxed them, and then, with every mass set to 25 u, melted the middle of the stack at 5000 K, held it at 3200 K for 4.5 ps, cooled it to 1400 K in 9 ps and then to 100 K, and relaxed it. r²SCAN at 500 eV (PAW, Γ point, dipole correction) then relaxed it for up to 12 steps, towards 0.12 eV/Å. Atoms tagged 0 stayed where the potentials put them, and those tagged 2 moved as one body. The undoped stacks' and crystalline oxides' values were calculated beforehand in the DFT code, with the same PAW files. A threshold shift is the vacuum step of a blank, which is the same stack with a layer of HfO₂, less this stack's.", "check_against_measurements": "This method missed its check: for six elements, differences between mean shifts were 0.32 V off, where 0.25 was allowed and predicting no change gives 0.44. That supports a large change's direction, and not its size. The other quantities are unchecked. No measured shift was compared for Zr.", "limits": "There is no silicon channel, gate metal or fixed charge, and the layer was put at the interface by hand. The potentials have no explicit long-range electrostatics. PET-MAD's energies favour large dipoles more than r²SCAN's do, so it probably exaggerates differences between layers. The slab's free faces can set its gap. The melt's height is fixed by an assumed volume for each oxide, which the added thickness mostly repeats.", "note": "This is one small glass. Its step scatters from glass to glass by 0.6 to 1.2 V, depending on the layer, so only the mean of many is a prediction. A state's shares are as the DFT code divides it among the atoms, and another division would give other shares.", "zero_of_the_shifts": "The blank only adds HfO₂ to HfO₂, which should shift nothing, yet its vacuum step lies 0.26 ± 0.05 V from that of the stack with no layer, for an unknown cause. So the zero of these shifts is unsure by about that much, and those from the blank were mostly more negative than the measured ones.", "threshold_shift_of_all_cells_V": {"mean": -0.437, "standard_error": 0.067, "cells": 128, "mean_from_the_stack_with_no_layer": -0.173}, "r2SCAN": {"vacuum_step_hafnia_less_silica_eV": -1.496, "slab_gap_eV": 4.304, "highest_filled_state_shares": {"Si": 0.01, "O": 0.94, "Hf": 0.02, "La": 0.03, "Zr": 0.01}, "lowest_empty_state_shares": {"Si": 0.0, "O": 0.39, "Hf": 0.6, "La": 0.0, "Zr": 0.01}, "threshold_shift_V": -0.031, "largest_force_left_eV_per_angstrom": 0.041, "dopants": {"La": {"effective_coordination_number": 5.27, "oxygen_bond_angstrom": 2.429, "share_of_its_oxygens_on_Si": 0.26, "share_of_its_oxygens_on_Hf": 0.53}, "Zr": {"effective_coordination_number": 5.17, "oxygen_bond_angstrom": 2.071, "share_of_its_oxygens_on_Si": 0.26, "share_of_its_oxygens_on_Hf": 0.47}}, "Si_O_Si_bridges": 42, "oxygens_on_one_Si": 12, "O_O_bonds": 0}, "structure_from_the_learned_potentials": {"cell_angstrom": [10.5, 10.5, 30.0], "elements": "Si Si O O Si O Si O Si Si O O O O O O Si O O Si O O Si O O O O O Si O O O O Si O O Si Si O O Si O Si Si O O Si Si O O O O O O Si O O O O O O O Si O O Si O Si Si O O Si O O O Hf Hf O Hf Hf O Hf Hf O O O O O O Hf O O O O O O O O O Hf Hf O O O Hf Hf O O O Hf O O O O Hf O Hf O O Hf Hf O Hf Hf Hf Hf O O O O O Hf O Hf O O O O O Hf O O O Hf O O O O O O O O O La Zr La Zr La O O O Zr La Zr O O", "tags": "1010111100011110001000011011000000011001111000111010100111000110000100011122122211121221221112212221211211121222212111221211212111222211212111221111111111111111111111", "positions_angstrom": [[8.573, 4.121, 13.228], [3.743, 7.962, 6.509], [10.017, 6.305, 10.29], [6.683, 7.696, 8.404], [0.122, 5.113, 11.172], [1.27, 7.978, 9.775], [7.994, 9.713, 11.377], [2.707, 5.636, 9.546], [7.82, 4.75, 7.562], [2.595, 2.684, 7.838], [5.491, 1.182, 6.675], [10.213, 0.349, 13.291], [3.548, 5.828, 16.55], [9.028, 2.664, 12.682], [6.584, 9.759, 10.541], [7.615, 5.301, 9.08], [2.109, 6.927, 8.818], [10.08, 1.79, 8.674], [6.288, 6.549, 10.912], [6.416, 6.373, 9.288], [4.412, 10.348, 8.637], [3.906, 3.559, 8.157], [4.159, 0.345, 7.101], [7.988, 7.297, 15.632], [7.984, 9.52, 13.035], [9.396, 4.462, 7.398], [3.415, 2.295, 12.926], [4.465, 0.624, 11.158], [6.806, 7.455, 6.792], [1.114, 6.364, 7.686], [6.284, 1.548, 9.172], [2.072, 2.208, 9.274], [2.573, 7.153, 5.656], [4.028, 4.717, 9.278], [5.128, 5.672, 8.625], [1.563, 5.209, 11.899], [10.121, 7.851, 9.862], [6.64, 1.864, 7.606], [7.368, 5.939, 6.536], [9.67, 5.131, 12.515], [9.736, 1.361, 12.092], [0.063, 3.844, 10.185], [8.995, 10.14, 14.183], [9.496, 8.738, 6.864], [3.752, 9.564, 6.209], [1.523, 3.654, 7.165], [4.035, 0.795, 12.75], [0.564, 2.358, 9.806], [4.333, 3.991, 10.651], [0.493, 5.216, 5.469], [4.668, 5.5, 12.823], [6.892, 3.44, 7.329], [5.394, 8.138, 15.679], [9.544, 8.254, 8.425], [1.056, 6.641, 6.094], [9.984, 9.176, 15.092], [9.156, 8.661, 10.89], [0.562, 1.587, 11.223], [3.296, 7.754, 8.073], [2.926, 1.389, 6.948], [8.011, 1.134, 7.209], [8.29, 0.755, 15.097], [6.166, 5.897, 12.426], [10.473, 7.84, 5.912], [5.292, 7.533, 6.176], [9.605, 1.288, 7.18], [10.063, 10.273, 6.799], [5.433, 0.314, 9.892], [0.107, 3.94, 6.461], [7.954, 8.522, 6.322], [10.096, 2.412, 6.072], [6.483, 6.984, 15.162], [3.24, 2.347, 20.257], [7.931, 3.9, 19.488], [1.812, 4.074, 22.714], [8.532, 0.573, 24.096], [6.75, 2.351, 19.0], [4.53, 7.579, 22.521], [3.285, 0.575, 24.106], [5.946, 2.324, 22.995], [5.919, 7.602, 19.003], [3.524, 7.76, 16.315], [3.297, 4.201, 12.357], [9.783, 4.077, 22.51], [0.058, 2.324, 20.885], [9.782, 0.576, 22.514], [4.581, 2.328, 24.472], [3.166, 9.549, 20.156], [4.531, 0.579, 22.518], [0.699, 5.825, 22.996], [0.304, 8.016, 18.637], [6.576, 7.002, 13.533], [5.488, 4.25, 18.79], [9.78, 7.576, 22.511], [1.811, 7.577, 22.716], [5.63, 9.385, 20.869], [9.829, 2.328, 24.47], [7.389, 9.326, 24.52], [7.389, 5.821, 24.525], [6.976, 9.478, 19.162], [5.946, 9.325, 22.998], [2.223, 7.893, 14.791], [7.823, 9.472, 17.399], [2.138, 2.325, 24.531], [9.737, 7.519, 20.359], [9.88, 0.466, 20.335], [3.236, 5.74, 20.1], [2.14, 9.326, 24.53], [0.534, 9.28, 20.864], [3.284, 7.575, 24.108], [7.061, 0.575, 22.704], [4.531, 4.082, 22.52], [1.811, 0.575, 22.718], [3.173, 7.756, 18.398], [0.698, 2.325, 22.999], [5.745, 2.36, 20.844], [7.06, 5.804, 19.451], [5.646, 5.842, 20.904], [9.83, 9.321, 24.47], [8.535, 7.572, 24.097], [9.747, 4.159, 20.389], [7.388, 2.323, 24.519], [4.319, 0.673, 20.464], [4.288, 7.582, 20.202], [0.697, 9.324, 22.999], [1.733, 9.377, 18.707], [7.061, 4.075, 22.705], [0.249, 6.66, 16.489], [1.202, 1.293, 15.526], [8.499, 6.974, 18.593], [7.058, 7.573, 22.712], [3.284, 4.075, 24.107], [9.83, 5.822, 24.467], [8.534, 4.072, 24.095], [0.468, 5.802, 20.716], [10.392, 3.92, 18.544], [4.581, 5.826, 24.482], [5.538, 0.564, 18.772], [2.138, 5.826, 24.527], [4.225, 4.068, 20.456], [0.491, 0.428, 18.688], [8.521, 9.186, 20.371], [4.583, 9.328, 24.476], [5.944, 5.823, 23.003], [8.624, 0.685, 11.151], [8.138, 1.012, 19.411], [2.547, 4.384, 14.254], [3.094, 3.506, 17.418], [5.3, 0.512, 13.701], [2.805, 10.351, 13.344], [4.576, 2.591, 15.563], [6.835, 2.626, 17.037], [8.425, 5.938, 20.858], [0.732, 5.778, 14.494], [2.485, 2.852, 15.558], [9.585, 2.681, 16.509], [1.549, 9.892, 14.791], [1.629, 5.36, 18.093], [2.415, 9.604, 16.728], [8.898, 4.185, 14.79], [7.143, 4.589, 12.638], [9.268, 7.949, 16.929], [6.049, 0.615, 15.744], [4.972, 4.17, 16.72], [6.113, 5.545, 15.82], [0.84, 3.985, 16.067]]}, "structure_after_r2SCAN": {"cell_angstrom": [10.5, 10.5, 30.0], "elements": "Si Si O O Si O Si O Si Si O O O O O O Si O O Si O O Si O O O O O Si O O O O Si O O Si Si O O Si O Si Si O O Si Si O O O O O O Si O O O O O O O Si O O Si O Si Si O O Si O O O Hf Hf O Hf Hf O Hf Hf O O O O O O Hf O O O O O O O O O Hf Hf O O O Hf Hf O O O Hf O O O O Hf O Hf O O Hf Hf O Hf Hf Hf Hf O O O O O Hf O Hf O O O O O Hf O O O Hf O O O O O O O O O La Zr La Zr La O O O Zr La Zr O O", "tags": "1010111100011110001000011011000000011001111000111010100111000110000100011122122211121221221112212221211211121222212111221211212111222211212111221111111111111111111111", "positions_angstrom": [[8.442, 4.171, 13.142], [3.743, 7.962, 6.509], [9.934, 6.33, 10.225], [6.683, 7.696, 8.404], [0.03, 5.143, 11.105], [1.261, 7.964, 9.79], [7.955, 9.74, 11.336], [2.703, 5.631, 9.542], [7.82, 4.75, 7.562], [2.595, 2.684, 7.838], [5.491, 1.182, 6.675], [10.106, 0.438, 13.234], [3.353, 6.045, 16.402], [8.88, 2.716, 12.575], [6.539, 9.761, 10.523], [7.615, 5.301, 9.08], [2.109, 6.927, 8.818], [10.08, 1.79, 8.674], [6.252, 6.6, 10.885], [6.416, 6.373, 9.288], [4.412, 10.348, 8.637], [3.906, 3.559, 8.157], [4.159, 0.345, 7.101], [7.803, 7.518, 15.539], [7.9, 9.601, 12.993], [9.396, 4.462, 7.398], [3.298, 2.407, 12.795], [4.411, 0.678, 11.105], [6.806, 7.455, 6.792], [1.114, 6.364, 7.686], [6.284, 1.548, 9.172], [2.072, 2.208, 9.274], [2.573, 7.153, 5.656], [4.028, 4.717, 9.278], [5.128, 5.672, 8.625], [1.453, 5.302, 11.84], [10.109, 7.876, 9.862], [6.64, 1.864, 7.606], [7.368, 5.939, 6.536], [9.546, 5.16, 12.419], [9.643, 1.434, 12.015], [0.046, 3.878, 10.116], [8.86, 10.285, 14.132], [9.496, 8.738, 6.864], [3.752, 9.564, 6.209], [1.523, 3.654, 7.165], [3.934, 0.914, 12.667], [0.562, 2.387, 9.786], [4.34, 4.02, 10.66], [0.493, 5.216, 5.469], [4.545, 5.634, 12.776], [6.892, 3.44, 7.329], [5.209, 8.313, 15.532], [9.544, 8.254, 8.425], [1.056, 6.641, 6.094], [9.834, 9.352, 15.071], [9.152, 8.694, 10.899], [0.513, 1.653, 11.218], [3.296, 7.754, 8.073], [2.926, 1.389, 6.948], [8.011, 1.134, 7.209], [8.164, 0.939, 14.991], [6.058, 5.973, 12.387], [10.473, 7.84, 5.912], [5.292, 7.533, 6.176], [9.605, 1.288, 7.18], [10.063, 10.273, 6.799], [5.411, 0.332, 9.883], [0.107, 3.94, 6.461], [7.954, 8.522, 6.322], [10.096, 2.412, 6.072], [6.318, 7.168, 15.061], [3.023, 2.584, 20.106], [7.722, 4.163, 19.34], [1.556, 4.345, 22.55], [8.276, 0.844, 23.931], [6.551, 2.609, 18.861], [4.274, 7.85, 22.356], [3.029, 0.846, 23.941], [5.69, 2.596, 22.831], [5.682, 7.866, 18.851], [3.35, 7.966, 16.187], [3.196, 4.319, 12.293], [9.527, 4.349, 22.345], [-0.167, 2.59, 20.733], [9.526, 0.847, 22.349], [4.325, 2.6, 24.307], [2.953, 9.817, 19.977], [4.275, 0.85, 22.353], [0.443, 6.096, 22.831], [0.098, 8.263, 18.477], [6.47, 7.121, 13.443], [5.29, 4.497, 18.649], [9.524, 7.848, 22.346], [1.555, 7.848, 22.551], [5.408, 9.655, 20.713], [9.573, 2.599, 24.305], [7.133, 9.597, 24.355], [7.133, 6.092, 24.36], [6.761, 9.72, 19.006], [5.69, 9.596, 22.833], [2.008, 8.066, 14.703], [7.594, 9.712, 17.247], [1.883, 2.597, 24.366], [9.502, 7.786, 20.199], [9.672, 0.735, 20.165], [3.01, 5.974, 19.957], [1.884, 9.597, 24.366], [0.311, 9.543, 20.696], [3.028, 7.847, 23.943], [6.805, 0.846, 22.54], [4.275, 4.354, 22.356], [1.555, 0.847, 22.553], [2.939, 7.972, 18.26], [0.442, 2.596, 22.835], [5.523, 2.618, 20.687], [6.834, 6.057, 19.304], [5.408, 6.11, 20.741], [9.574, 9.593, 24.306], [8.279, 7.843, 23.932], [9.521, 4.43, 20.235], [7.132, 2.594, 24.354], [4.114, 0.924, 20.294], [4.056, 7.822, 20.044], [0.442, 9.596, 22.834], [1.523, 9.629, 18.541], [6.805, 4.347, 22.541], [0.003, 6.806, 16.366], [1.034, 1.464, 15.409], [8.264, 7.252, 18.474], [6.802, 7.844, 22.547], [3.028, 4.346, 23.942], [9.574, 6.094, 24.302], [8.278, 4.344, 23.93], [0.232, 6.078, 20.556], [10.196, 4.147, 18.42], [4.325, 6.097, 24.317], [5.349, 0.813, 18.601], [1.882, 6.097, 24.362], [4.0, 4.303, 20.288], [0.265, 0.675, 18.502], [8.307, 9.47, 20.214], [4.327, 9.599, 24.312], [5.688, 6.094, 22.838], [8.586, 0.704, 11.057], [7.962, 1.294, 19.227], [2.436, 4.511, 14.173], [2.932, 3.718, 17.342], [5.194, 0.665, 13.627], [2.698, 10.478, 13.251], [4.389, 2.762, 15.474], [6.651, 2.871, 16.91], [8.181, 6.21, 20.715], [0.595, 5.922, 14.387], [2.313, 3.013, 15.497], [9.43, 2.838, 16.455], [1.384, 10.08, 14.658], [1.43, 5.599, 17.96], [2.256, 9.829, 16.591], [8.759, 4.254, 14.698], [6.994, 4.641, 12.608], [9.098, 8.169, 16.808], [5.92, 0.83, 15.669], [4.783, 4.371, 16.59], [5.955, 5.744, 15.739], [0.688, 4.161, 15.967]]}, "run_times": ["melt and quench of 2 cells with the learned potential PET-MAD, 64 runs (166 atoms): 2,901 to 5,282 s each on 4 vCPUs (AMD EPYC, Intel Xeon).", "r²SCAN relaxation, 128 runs (166 atoms): 140 to 1,942 s each on 16 vCPUs (AMD EPYC, Intel Xeon).", "HSE06 single point, 4 runs (166 atoms): 425 to 568 s each on 16 vCPUs (AMD EPYC)."]}